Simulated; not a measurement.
{"formula": "TiVMnCo", "space_group": "P4mm", "property": "magnetocrystalline anisotropy and orbital moments", "method": {"name": "r²SCAN with spin–orbit coupling, in the projected form, by second variation, summed by tetrahedra", "program": "dft", "known_error": "On 20 ferromagnetic metals in our tests, given their measured structures and orders, it had the measured easy direction for 16 and the anisotropy constant within a factor of two for 10, but another order can reverse its sign. r²SCAN has no unique form for spins that can tilt. On 60 random magnets with small cells, in the DFT code but with smearing, older PAW data and coarser k-meshes, the spin–orbit part in its multicollinear form, which we trust less, differed from the projected form's by a median of 21%, and had the other sign for 6. In the projected form, second variation came within 10% of self-consistent runs for 56 of the 58 of those that had both."}, "notes": ["In the calculated order, spins are opposed in all of the Co–Mn pairs at 2.79 Å and in none of the Co–Co pairs at 2.93 Å. The real crystal's pattern can be another.", "The anisotropy is for 0 K, and includes the dipolar energy. We haven't tested the orbital moments against measurements.", "The remaining notes are on the crystal's structure and ground state.", "r²SCAN puts the magnetic metals Cr, Fe and Co too low in energy beside many of their compounds, so one that has been made can seem unstable, most of all where that element is among its competing phases.", "r²SCAN can give a metal moments that are too large, or that the real one lacks, and can choose the wrong order."], "structure": {"cell": {"a": 2.925, "c": 5.809}, "sites": [["Ti", "1a", 0, 0, 0], ["V", "1a", 0, 0, 0.4907], ["Mn", "1b", 0.5, 0.5, 0.2612], ["Co", "1b", 0.5, 0.5, 0.7416]], "relaxed_in": "r²SCAN", "starting_structure": "a calculated one from the Alexandria database"}, "values": {"anisotropy_constant_MJ_per_m3": -0.12, "anisotropy_energy_meV_per_magnetic_atom": -0.019, "easy_plane_at_right_angles_to": "c", "direction_is_clear_of_the_k_point_error": true, "field_that_turns_it_out_of_the_plane_T": 1.3, "spin_magnetisation_T": 0.25, "orbital_moments_μB": {"spins along c": {"Ti": 0.003, "V": -0.004, "Mn": 0.004, "Co": 0.039}, "spins along a": {"Ti": 0.003, "V": -0.003, "Mn": 0.006, "Co": 0.038}}}, "ground_state": {"method": "r²SCAN", "program": "dft", "energy_above_hull_meV_per_atom": 112, "magnetic_order": "ferrimagnetic"}, "notes_on_the_results": {"notes": ["Spin–orbit coupling is added to the collinear state by second variation. In r²SCAN the spin moments within atomic spheres are Ti 0.03, V 0.43, Mn −0.57, Co 1.29 μB. The magnetic atoms are taken to be those of Mn and Co.", "The spins lie in the plane at right angles to c. Along c they cost 0.0192 meV per magnetic atom more, so K = −0.124 MJ/m³, to within about 0.015 from the k-points and how they are summed.", "In meV per magnetic atom, the energy along a less that along c is made of −0.0070 from spin–orbit coupling in second variation with smearing, −0.0013 from removing the smearing and −0.0109 from the dipolar fields between the atoms (without a sample's shape). Half the change in each element's spin–orbit energy is Ti +0.0019, V +0.0019, Mn −0.0006, Co −0.0101. That splits what two elements cause together equally between them, and would add up to the first part if second order were exact.", "Orbital moments are means over a site's atoms, projected on orthogonalised (Löwdin) atomic orbitals, in second variation, and positive where parallel to the atom's spin.", "As a magnet it has no easy axis, and so no magnetic hardness.", "The dipolar part is summed over the spin density of the run without spin–orbit coupling. It leaves out each atom's field on itself, taking an atom to be all the points that lie nearest to it. With touching spheres as the atoms, it would be −0.0104 meV per magnetic atom, in place of −0.0109.", "In its projected form, r²SCAN sees the spin density only along the direction that is being tested, so a tilt of the spins away from that direction has no exchange field.", "The finest k-mesh has 9,464 points. The directions' energies are summed on it by tetrahedra, which have no smearing but converge more slowly with the k-mesh. The density, the spin and orbital moments and the elements' shares have a Gaussian smearing of 0.1 eV. The PAW data and the cutoff, of 561 eV, are the defaults of the DFT code."]}, "run_times": {"this_property": ["r²SCAN single point (4 atoms, 1,183 k-points, spin-polarised): 24 s on 4 vCPUs (Intel Xeon).", "NumPy and SciPy, dipolar sum over the spin density: 2 s on 4 vCPUs (Intel Xeon).", "r²SCAN single point with force-theorem magnetic anisotropy, continued from the converged state (4 atoms, 1,183 k-points, 9,464-point k-mesh for the non-self-consistent bands, spin-polarised): 2.7 min on 4 vCPUs (Intel Xeon).", "Together these used 13 vCPU-minutes."]}}